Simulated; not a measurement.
{"formula": "GaVO4", "space_group": "C2/m", "property": "point defect", "of": {"defect": "interstitial O"}, "method": {"name": "HSE06 supercell at one k-point, with the atoms held where r²SCAN left them after a search in PBEsol, and corrected for its size", "program": "VASP 6.6.1, with our DFT code for the band gap and the permittivities, and pydefect 0.10.1 for the correction"}, "notes": ["Charges from +2 to −2 were calculated, in a supercell of 96 atoms whose images lie 9.8 Å apart. There, at one mean-value k-point, away from Γ, VASP relaxed 13 defect structures with PBEsol, and then, with r²SCAN, the best at each charge that the defect held. A relaxation stops, often at its first step in the second functional, once it is predicted to gain under 4 meV more in the first or 8 meV in the second, and that gain is counted. One that runs out of steps may have up to 50 meV left. The size correction (after Kumagai and Oba) uses a static permittivity of 16 to 75 by axis.", "Each charge's spin was chosen at a k-point that splits degenerate levels, and in PBEsol unless another came close there, so a higher one may be the true one. Only its likeliest places were calculated, so a lower one may have been missed. Only the nearest neighbours are listed, so longer bonds may be left out.", "In such a compound of V, HSE06's gap may be too wide as well as too narrow, and the levels' depths err with it.", "The remaining notes are on the crystal's structure and ground state.", "In our tests on thirteen oxides of pentavalent V, the gap in r²SCAN was from 13% narrower than the measured one to 30% wider, and more often wider."], "caution": "Some of these results are doubtful; see the notes after them.", "values": {"host_band_gap_eV": 3.71, "stable_charges": [2, 1, 0, -2], "transition_levels": [{"charges": "+2/+1", "above_valence_band_eV": 1.09, "below_conduction_band_eV": 2.62}, {"charges": "+1/0", "above_valence_band_eV": 1.68, "below_conduction_band_eV": 2.03}, {"charges": "0/-2", "above_valence_band_eV": 1.95, "below_conduction_band_eV": 1.77}]}, "structure": {"cell": {"a": 12.028, "b": 3.615, "c": 6.548, "beta": 107.58}, "sites": [["Ga", "4i", 0.1991, 0, 0.3076], ["V", "4i", 0.0996, 0, 0.7348], ["O", "4i", 0.0488, 0, 0.3491], ["O", "4i", 0.1366, 0, 0.9978], ["O", "4i", 0.2557, 0, 0.6515], ["O", "4i", 0.3712, 0, 0.3046]], "relaxed_in": "r²SCAN", "starting_structure": "a calculated one from the Alexandria database"}, "ground_state": {"method": "r²SCAN", "program": "our DFT code", "energy_above_hull_meV_per_atom": 24, "magnetic_order": "none"}, "notes_on_the_results": {"notes": ["VASP then ran HSE06 on five of the defect's structures and on the perfect cell, with the atoms held. Those are the states that were stable in r²SCAN or might become so, and the hybrid hasn't tested any other charge. The valence-band top is the perfect cell's highest level, moved by r²SCAN's step from its k-point to the true top, and the gap of 3.7 eV is HSE06's by our DFT code.", "As the Fermi level rises through the gap, the defect's charge goes from +2 to +1, then 0, then −2. (+2/+1) lies 1.09 eV above the valence-band top and 2.62 eV below the conduction-band bottom. (+1/0) lies 1.68 eV above the valence-band top and 2.03 eV below the conduction-band bottom. (0/−2) lies 1.95 eV above the valence-band top and 1.77 eV below the conduction-band bottom. It takes more than one electron at once (negative U), and there the charge −1 lies 0.83 eV higher.", "Counting from the valence-band top, the study from r²SCAN's energies, in the same gap, has (+2/+1) at 0.98 eV; (+1/0) at 1.60 eV; (0/−2) at 1.95 eV.", "At a charge of −2, it has 1 V at 1.61 Å, and one V atom has moved 1.2 Å towards it. At a charge of 0, it has 1 O at 1.44 Å. At a charge of +1, with one unpaired electron and 89% of the atoms' spin on two O, it has 1 O at 1.30 Å. At a charge of +2, it has 2 O at 1.46 Å.", "At a charge of +2, HSE06 leaves a force of 1.3 eV/Å, net of any in the perfect cell, on an atom, so that state might gain up to some tenths of an eV by relaxing.", "Not every starting structure settled in the search for a distortion that traps a hole at a charge of −2, so a lower state at a charge of −1 may have been missed.", "The remaining notes are on the crystal's structure and ground state.", "The crystal lies 24 meV per atom above another structure of this formula, one built by analogy with a form of InVO₄, in space group Cmcm."], "on_the_method": {"known_error": "This sort of defect wasn't checked systematically, but donors' levels deeper than 0.1 eV were 0.3 eV from measured ones on average, and anion vacancies' 0.5 eV."}}, "run_times": {"this_property": ["Our DFT code, r²SCAN single point (12 atoms, 80 k-points): 9 s on 4 vCPUs (Intel Xeon).", "Our DFT code, HSE06 single point with band energies (12 atoms, 80 k-points, bands at 7 k-points): 1.8 min on 16 vCPUs (Intel Xeon).", "Our DFT code, r²SCAN single point with band energies (12 atoms, 196 k-points, bands at 4 k-points): 8 s on 4 vCPUs (Intel Xeon).", "Our DFT code, r²SCAN DFPT Γ-point phonons, permittivity and Born charges with their ground state (12 atoms, 108 k-points, further k-points of its own for the field's response): 27 s on 16 vCPUs (AMD EPYC).", "pydefect, finite-size charge corrections, 27 runs: 2 to 7 s each on 4 vCPUs, summing to 94 s.", "Its runs, timed or not, include those on the perfect crystal, and the semilocal search for the defect's structures."]}}